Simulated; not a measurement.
{"material": "amorphous Zn₅₁In₃₇Ge₁₂ oxide", "family": "amorphous oxide semiconductors", "design": {"base": "Zn", "second": "In", "second_percent": 37, "third": "Ge", "third_percent": 12, "fourth": null, "fourth_percent": 0}, "nominal_atomic_percent": {"Ge": 5.21, "In": 16.05, "O": 56.62, "Zn": 22.13}, "method": "One cell of this glass, which learned potentials quenched from the melt and DFT then relaxed. One cell's values scatter about the glass's. Springs kept the hot anions from pairing. So fast a quench leaves more disorder than a real glass has, and the composition may really crystallise or unmix. VASP then calculated the cells in r²SCAN+rVV10 at one k-point, without spin. A cell counts as relaxed if no force is over 0.15 eV/Å. A learned potential proposes how the ions follow a strain or a field, and directions in which it slides are pinned. That can leave one cell's modulus a fifth too high. The moduli are Voigt's averages, an upper bound. Neighbours are counted within 1.32 times the cation's usual distance to its three nearest anions, and their means are over the cations. The mean bond length averages each kind of bond's median. The formation energy is from the elements' crystals and molecules, whose runs had their own cutoff and k-meshes, with no correction. The electrons' responses are plain r²SCAN's. ε∞ is from our DFT code, by perturbation theory on a 3×3×3 mesh, with the cells as VASP had relaxed them. The ions' part of κ is VASP's, with Born charges from a finite field at one k-point. The spectrum is VASP's, of independent electrons on a 3×3×3 mesh, with the empty bands raised by HSE06's shift. Tauc's line is fitted where α is 30,000 to 200,000 per cm, and no gap is given where it ends well below the cells' lowest transitions. The index is at 633 nm, from our DFT code's ε∞, with that spectrum's dispersion.", "check_against_measurements": {"summary": "Against measurements on dense films and bulk glasses of oxides and oxynitrides, this method's mean error, and its root-mean-square error in a change, were: density 1% low and 5% (45 cases); Young's modulus 18% low and 21% (29 cases); index 1% high and 3% (34 cases); dielectric constant κ 3% low and 37% (76 cases); Tauc gap 13% low and 23% (31 cases, and 1 with no value). Over amorphous materials of all sorts, they were 1% high and 2% for 50 bond lengths, and 1% high and 13% for 53 coordination numbers. No formation energy or thermal conductivity was compared. Those cases had ε∞ from VASP's finite field at one k-point, so the index and κ with our DFT code's ε∞ haven't been compared with measurements.", "properties": {"density": {"bar": "met", "least_change_taken_as_resolved": "12%"}, "Young's modulus": {"bar": "missed, with an error in a change of 21% (23% among films), against a bar of 11% and 64% for predicting no change", "least_change_taken_as_resolved": "26%"}, "refractive index": {"bar": "missed, with an error in a change of 4.1% among films, against a bar of 3.5% and 19% for predicting no change", "least_change_taken_as_resolved": "7%"}, "dielectric constant κ": {"bar": "missed, with an error in a change of 37% (45% among films), against a bar of 15% and 90% for predicting no change", "least_change_taken_as_resolved": "57%"}, "mean bond length": {"bar": "missed, with an error in a change of 2.7% among films, against a bar of 2% and 22% for predicting no change", "least_change_taken_as_resolved": "4%"}, "mean coordination number": {"bar": "missed, with an error in a change of 13% (15% among films), against a bar of 10% and 69% for predicting no change", "least_change_taken_as_resolved": "17%"}}}, "atoms_in_the_cell": {"Ge": 5, "In": 16, "O": 56, "Zn": 22}, "density_g_per_cm3": 6.144, "youngs_modulus_gpa": 107.44, "mean_coordination": 4.814, "mean_bond_length_angstrom": 2.045, "formation_energy_ev_per_atom": -1.682, "static_dielectric_constant": 13.439, "refractive_index": 2.141, "bulk_modulus_gpa": 106.735, "shear_modulus_gpa": 40.323, "electronic_dielectric_constant": 4.308, "hse06_gap_between_levels_at_gamma_ev": 2.148, "failures": [], "structure_from_the_learned_potential": {"cubic_cell_side_angstrom": 10.726, "positions_angstrom": {"Ge": [[0.318, 5.663, 7.862], [5.524, 3.214, 10.408], [4.312, 0.697, 8.961], [0.837, 2.662, 5.065], [2.063, 9.927, 0.07]], "In": [[7.975, 7.634, 4.418], [7.797, 5.585, 10.171], [9.889, 8.604, 6.958], [1.277, 0.408, 6.946], [2.655, 2.436, 0.922], [8.168, 3.684, 4.354], [2.665, 5.586, 2.681], [4.644, 8.391, 4.542], [2.714, 0.021, 3.238], [8.062, 2.038, 1.494], [10.06, 10.236, 3.915], [6.565, 8.575, 7.522], [9.439, 5.763, 1.962], [3.184, 3.42, 7.913], [4.47, 8.23, 0.568], [7.525, 0.359, 9.215]], "O": [[9.853, 2.888, 5.628], [4.684, 7.84, 6.842], [7.208, 1.837, 5.074], [9.795, 10.481, 6.039], [9.474, 1.209, 2.93], [6.37, 9.233, 0.396], [6.143, 9.786, 5.465], [1.345, 8.966, 6.873], [3.791, 10.212, 10.343], [9.775, 5.431, 10.665], [2.23, 8.313, 0.719], [1.062, 0.929, 4.734], [6.783, 6.461, 8.628], [8.885, 5.747, 4.07], [3.112, 1.997, 9.53], [2.223, 4.637, 0.83], [8.066, 9.381, 3.269], [7.21, 3.619, 10.67], [8.773, 0.792, 0.027], [1.895, 2.647, 6.463], [6.02, 6.866, 4.131], [9.48, 4.799, 7.888], [0.938, 5.697, 6.201], [9.001, 3.704, 2.334], [4.713, 4.355, 9.33], [0.643, 6.304, 2.712], [1.116, 9.361, 3.3], [3.345, 9.987, 5.086], [0.508, 2.58, 0.504], [3.193, 10.55, 7.808], [0.683, 9.979, 9.728], [1.523, 4.766, 8.78], [2.852, 7.134, 4.373], [7.488, 6.512, 1.341], [7.915, 1.933, 7.847], [4.725, 1.857, 7.373], [0.083, 1.509, 8.252], [8.501, 9.261, 8.586], [5.678, 1.466, 10.048], [4.608, 3.371, 1.118], [0.968, 3.687, 3.677], [8.036, 7.506, 6.482], [4.385, 9.423, 2.5], [10.566, 7.241, 8.448], [4.361, 6.333, 1.458], [10.147, 8.076, 4.882], [1.81, 0.426, 1.27], [6.958, 4.384, 6.106], [3.8, 7.256, 9.402], [6.346, 4.146, 3.361], [3.75, 4.549, 4.092], [3.356, 1.901, 2.858], [5.758, 10.327, 8.343], [9.727, 8.164, 1.012], [4.122, 4.946, 6.801], [6.363, 1.267, 2.436]], "Zn": [[0.006, 6.197, 4.593], [10.702, 2.614, 2.381], [6.904, 0.187, 4.031], [5.431, 5.048, 5.023], [3.462, 5.608, 10.449], [4.943, 2.894, 3.05], [9.683, 2.907, 7.732], [8.631, 1.166, 6.164], [0.589, 4.366, 10.506], [3.1, 8.53, 7.863], [6.383, 2.651, 6.798], [5.542, 10.636, 1.443], [0.715, 8.09, 1.918], [7.876, 5.677, 7.136], [4.871, 6.191, 8.074], [1.652, 8.517, 5.015], [2.814, 5.551, 5.563], [4.639, 0.127, 6.28], [9.967, 8.558, 9.889], [7.888, 8.621, 1.37], [5.989, 5.776, 2.377], [10.602, 1.092, 10.11]]}}, "structure_relaxed_by_dft": {"cubic_cell_side_angstrom": 10.701, "positions_angstrom": {"Ge": [[0.322, 5.644, 7.854], [5.518, 3.213, 10.387], [4.308, 0.688, 8.943], [0.831, 2.666, 5.066], [2.064, 9.894, 0.06]], "In": [[7.952, 7.626, 4.397], [7.778, 5.591, 10.131], [9.869, 8.583, 6.941], [1.278, 0.403, 6.939], [2.642, 2.435, 0.916], [8.155, 3.667, 4.348], [2.66, 5.566, 2.668], [4.632, 8.372, 4.527], [2.708, 0.025, 3.234], [8.046, 2.057, 1.491], [10.034, 10.227, 3.895], [6.545, 8.549, 7.493], [9.407, 5.782, 1.951], [3.18, 3.407, 7.899], [4.479, 8.207, 0.562], [7.5, 0.315, 9.233]], "O": [[9.82, 2.891, 5.632], [4.668, 7.813, 6.802], [7.178, 1.83, 5.07], [9.774, 10.454, 6.019], [9.444, 1.236, 2.939], [6.365, 9.25, 0.36], [6.148, 9.747, 5.447], [1.339, 8.935, 6.857], [3.801, 10.192, 10.336], [9.748, 5.437, 10.63], [2.24, 8.28, 0.716], [1.057, 0.933, 4.713], [6.761, 6.467, 8.598], [8.853, 5.737, 4.063], [3.108, 1.997, 9.522], [2.203, 4.618, 0.826], [8.059, 9.372, 3.252], [7.208, 3.622, 10.642], [8.75, 0.765, 0.063], [1.896, 2.625, 6.463], [6.004, 6.846, 4.125], [9.452, 4.789, 7.88], [0.94, 5.677, 6.191], [8.984, 3.724, 2.322], [4.706, 4.351, 9.303], [0.641, 6.279, 2.701], [1.114, 9.354, 3.286], [3.345, 9.973, 5.075], [0.491, 2.562, 0.509], [3.174, 10.517, 7.804], [0.684, 9.934, 9.689], [1.536, 4.745, 8.766], [2.846, 7.118, 4.346], [7.453, 6.519, 1.325], [7.89, 1.902, 7.862], [4.709, 1.853, 7.366], [0.086, 1.502, 8.247], [8.496, 9.223, 8.576], [5.671, 1.456, 10.041], [4.595, 3.371, 1.121], [0.972, 3.717, 3.689], [8.021, 7.496, 6.456], [4.388, 9.403, 2.485], [10.553, 7.225, 8.434], [4.347, 6.316, 1.446], [10.137, 8.048, 4.865], [1.807, 0.423, 1.259], [6.947, 4.367, 6.099], [3.79, 7.246, 9.369], [6.347, 4.13, 3.353], [3.746, 4.533, 4.074], [3.344, 1.898, 2.85], [5.744, 10.299, 8.309], [9.704, 8.131, 1.029], [4.112, 4.924, 6.779], [6.343, 1.279, 2.417]], "Zn": [[0.003, 6.147, 4.578], [10.68, 2.643, 2.388], [6.883, 0.188, 4.004], [5.419, 5.031, 5.017], [3.43, 5.597, 10.41], [4.939, 2.881, 3.049], [9.643, 2.892, 7.744], [8.592, 1.146, 6.169], [0.565, 4.342, 10.48], [3.081, 8.495, 7.827], [6.374, 2.64, 6.803], [5.493, 10.654, 1.399], [0.731, 8.067, 1.924], [7.862, 5.673, 7.099], [4.858, 6.167, 8.05], [1.621, 8.48, 4.992], [2.81, 5.547, 5.548], [4.638, 0.128, 6.264], [9.956, 8.503, 9.875], [7.867, 8.637, 1.356], [5.975, 5.755, 2.369], [10.573, 1.064, 10.103]]}}, "run_times": ["r²SCAN response to a field in our DFT code, 4 runs (99 to 102 atoms): 27 to 34 s each on one H100."]}